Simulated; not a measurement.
{"formula": "LaPt2Sn2", "space_group": "P2_1/m", "property": "optical response and colour of a metal", "method": {"name": "r²SCAN", "program": "dft", "known_error": "In our tests on 21 metals, its reflectance near 633 nm missed the measured one by 4 percentage points in the median, but by 19 to 28 in copper, TiN and AuAl₂, and in an earlier test by 38 in VN."}, "notes": ["The spectrum is that of independent particles, without local fields or spin–orbit coupling. The free electrons' damping isn't calculated, but taken as 0.1 eV. The transitions between bands are smeared by 0.1 eV, and their lifetimes, which would smooth peaks and dips, are left out.", "A reflectance is a flat surface's at normal incidence, and the colour is that of its mirror reflection in daylight. They and ε are means over polarisations. The film is free-standing and has that mean ε, and the sunlight is AM1.5G. The sphere is far smaller than the wavelength, and a value for a range is a mean over photon energy. The dip is the lowest clear local minimum from 390 to 750 nm, and its place is only rough.", "r²SCAN misplaces the f levels of La, so the transitions from or to them are unreliable.", "The lowest plasmon is taken as the first energy at which ε₁ rises through zero with an ε₂ under 2, or under 5 if that zero is sharp. The strongest peak of energy loss can lie far higher. Over 8 eV ε₁ often grazes zero, so the plasmon can be many eV wide, and another zero could have counted. Its energy hasn't been tested against measurement."], "values": {"unscreened_plasma_energy_of_free_electrons_eV": 4.2, "least_unscreened_plasma_energy_over_polarisations_eV": 2.88, "polarisation_of_plasmon_and_onset": "in the direction in which the crystal conducts best", "lowest_plasmon_eV": 12.4, "interband_onset_eV": null, "reflectance_percent": {"450 nm": 38, "550 nm": 50, "633 nm": 54, "650 nm": 54}, "permittivity_at_633_nm": {"ε1": -3.3, "ε2": 16}, "dip_in_reflectance": {"wavelength_nm": 440, "reflectance_percent": 37}, "interband_ε2": {"0.5 eV": 59, "0.75 eV": 47, "1 eV": 32, "1.25 eV": 26, "1.5 eV": 19, "2 eV": 15, "3 eV": 9.7, "5 eV": 7.9}, "plasmonic_quality_−ε1/ε2_at_633_nm": 0.21, "colour_CIELAB": {"L*": 76, "a*": 0, "b*": 13, "C*": 13}, "sunlight_absorbed_by_an_opaque_piece_percent": 42, "daylight_through_a_10_nm_film_percent": 34, "width_of_hyperbolic_range_eV": 0.0, "absorption_of_a_small_sphere_in_water_um2_per_um3": {"400 to 700 nm": 21, "700 to 1350 nm": 6.3}, "mean_interband_ε2_from_800_to_2500_nm": 35}, "structure": {"cell": {"a": 4.699, "b": 4.646, "c": 10.449, "beta": 92.12}, "sites": [["La", "2e", 0.2315, 0.25, 0.2444], ["Pt", "2e", 0.2601, 0.25, 0.6268], ["Pt", "2e", 0.812, 0.25, 0.0039], ["Sn", "2e", 0.3002, 0.25, 0.8785], ["Sn", "2e", 0.7502, 0.25, 0.5004]], "relaxed_in": "r²SCAN", "starting_structure": "a calculated one from the Alexandria database"}, "ground_state": {"method": "r²SCAN", "program": "dft", "energy_above_hull_meV_per_atom": 0, "magnetic_order": "none"}, "notes_on_the_results": {"notes": ["The free electrons' plasma energy is 4.20 eV (4.8 along b, 4.7 along a and 2.9 perpendicular to the ab plane). The plasmon is given for light polarised in the direction in which the crystal conducts best. That polarisation's ε₁ first rises through zero at 2.73 eV, but with an ε₂ of 8.0 that is too damped to count as a plasmon. The lowest zero that is sharp, or has little loss, is the plasmon at 12.40 eV.", "Up to 8 eV, the mean ε₂ of the transitions between bands has a local peak of 11 at 3.6 eV. For light polarised in the direction in which the crystal conducts best, the ε₂ of the transitions between bands is already over 1 at 0.3 eV, the lowest energy that is looked at, so no onset is given. A clear window, in which it stays under 1 just above the plasmon, is looked for only where the plasmon lies under 5 eV.", "At 633 nm, depending on the polarisation, the reflectance runs from 49 to 57%, a contrast of 8 points.", "The absorption of a small sphere of it in water has no strong, clear peak between 0.5 and 5 eV, but rises to 56 μm² per μm³ by 5 eV. The sphere's plasmon needs ε₁ near −3.5 and a small ε₂.", "From 3.67 eV to 5.54 eV, ε₁ is negative for one polarisation and positive for another, and that is the widest of several such stretches. But to count as hyperbolic it has to be larger in size than ε₂ in both, and no such range is 0.05 eV wide. Within that stretch it comes nearest at 5.26 eV, where ε is −1.3 + 8.2i at 6° from c and 1.3 + 8.2i along b."]}, "run_times": {"this_property": ["r²SCAN single point with independent-particle optics (10 atoms, 288 k-points, 144-point k-mesh for the optics, 187 bands, k·p interpolation between the k-points): 73 s on 16 vCPUs (AMD EPYC)."]}}